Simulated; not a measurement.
{"formula": "Mg4Ni2In3", "space_group": "C2/m", "property": "relaxed structure and formation energy", "method": {"name": "r²SCAN", "program": "dft", "known_error": "On alloys and other crystals with few anions or none in our tests, it missed measured formation enthalpies by 0.05 eV per atom and volumes by 1.5% on average. Its competing phases and elements may have used any of our builds. Put on one zero, their energies agreed within 0.13 meV per atom in nine of ten, but about one magnetic run in fifty ended in another state."}, "notes": ["A learned potential took the relaxation's first steps, and DFT finished it. No distortion of lower symmetry was looked for, except any that an order of spins or orbitals brings, so the crystal may be unstable against one.", "The hull is built from a list of measured and predicted phases of these elements, in the same method. Most of those were relaxed by a learned potential and then loosely by DFT, which in a few left the potential's cell as it was.", "In our tests the cohesive energies of 22 transition metals missed by 0.4 eV per atom on average, and a compound carries its elements' errors in proportion.", "The states at the Fermi level are averaged over about 0.1 eV.", "A label such as Mg1 counts that element's sites, in the structure's order.", "The formation energy is relative to hcp Mg, ferromagnetic fcc Ni and tetragonal In.", "Our list of phases has no other structure of this formula, so none was compared."], "values": {"formation_energy_eV_per_atom": -0.164, "energy_above_hull_meV_per_atom": 25, "cohesive_energy_eV_per_atom": 2.76, "band_gap_eV": 0.0, "states_at_fermi_level_per_eV_per_atom": 0.29, "unenhanced_sommerfeld_coefficient_mJ_per_K2_per_mol_of_atoms": 0.68, "density_g_per_cm3": 5.41, "volume_Å3_per_atom": 19.07, "magnetic_order": "none", "dimensions_of_bonding": 3, "is_polar": false, "nearest_neighbours_Å": {"Mg–Ni": 2.65, "Ni–In": 2.66}, "neighbours": {"Mg1": "3 Ni (1 at 2.67 and 2 at 3.08 Å), 5 In at 2.95 to 3.10 Å and 4 Mg at 3.13 Å [distorted cuboctahedron]", "Mg2": "3 Ni (1 at 2.65, 1 at 2.66 and 1 at 3.08 Å), 4 In (2 at 2.87 and 2 at 3.09 Å) and 3 Mg (1 at 3.03 and 2 at 3.13 Å)", "Ni": "6 Mg (3 at 2.65 to 2.67 and 3 at 3.08 Å), 4 In (2 at 2.66 and 2 at 2.70 Å) and 1 Ni at 3.03 Å", "In1": "4 Ni at 2.66 Å, 2 In at 2.97 Å and 6 Mg (2 at 3.02 and 4 at 3.09 Å)", "In2": "2 Ni at 2.70 Å, 6 Mg at 2.87 to 3.10 Å and 1 In at 2.97 Å"}, "lowest_mixture_of_other_formulas": [{"formula": "MgNiIn", "space_group": "Fddd", "share_of_atoms": 0.667, "formation_energy_eV_per_atom": -0.218, "structure_is_from": "Alexandria"}, {"formula": "Mg2In", "space_group": "P-62m", "share_of_atoms": 0.333, "formation_energy_eV_per_atom": -0.13, "structure_is_from": "the Materials Project"}], "energy_above_that_mixture_meV_per_atom": 25}, "structure": {"cell": {"a": 13.8, "b": 4.384, "c": 5.723, "beta": 97.47}, "sites": [["Mg", "4i", 0.217, 0, 0.1685], ["Mg", "4i", 0.4167, 0, 0.6485], ["Ni", "4i", 0.4054, 0, 0.1076], ["In", "2a", 0, 0, 0], ["In", "4i", 0.145, 0, 0.6603]], "relaxed_in": "r²SCAN", "before_relaxation": {"source": "a calculated one from the Alexandria database", "space_group": "C2/m", "cell": {"a": 13.854, "b": 4.425, "c": 5.809, "beta": 97.59}, "sites": [["Mg", "4i", 0.2161, 0, 0.1657], ["Mg", "4i", 0.4174, 0, 0.6499], ["Ni", "4i", 0.4038, 0, 0.1051], ["In", "2a", 0, 0, 0], ["In", "4i", 0.146, 0, 0.657]]}}, "notes_on_the_results": {"notes": ["The relaxed crystal is itself among the listed phases, one from Alexandria.", "No lower state came from starting with parallel or opposed spins."]}, "run_times": {"relaxation_and_ground_state": ["The learned potential PET-OMat, first guess at the structure, which DFT may not use (9 atoms): 14 s on 4 vCPUs (AMD EPYC).", "r²SCAN single point, 4 runs (9 atoms): from 5 s (192 k-points, light settings) to 13 s (64 k-points, spin-polarised) on 4 vCPUs (AMD EPYC), summing to 38 s.", "r²SCAN single point, 9 runs: from 8 s (9 atoms, 192 k-points, spin-polarised, light settings) to 21 s (18 atoms, 120 k-points, spin-polarised, light settings) on 16 vCPUs (AMD EPYC), summing to 1.8 min.", "r²SCAN relaxation, 2 runs (9 atoms, 5 steps): 13 s (240 k-points) and 22 s (576 k-points) on 16 vCPUs (AMD EPYC).", "r²SCAN single point with band energies (9 atoms, 270 k-points, bands at 341 k-points): 11 s on 16 vCPUs (AMD EPYC).", "Together these used 44 vCPU-minutes."]}}